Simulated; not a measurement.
{"formula": "PtSnS4", "space_group": "P2/m", "property": "band gap", "method": {"name": "HSE06, without phonons or spin–orbit coupling, but for the values that name the coupling", "program": "dft", "known_error": "In our tests on nine compounds of Pd, Pt or Ir without moments, none an oxide, fluoride or chloride, HSE06 missed the measured gap by 0.3 eV on average, either way."}, "notes": ["HSE06's band edges were sought on its k-mesh, at points where the ground state's bands lie at or near their edges, and where its own levels pointed to a narrower gap. So a place that symmetry doesn't fix is usually taken from those bands, and is only rough.", "The change that spin–orbit coupling makes to the gap is from HSE06 made self-consistent with it.", "Coordinates of k are in the reciprocal axes of the conventional cell."], "caution": "The crystal's structure or ground state is in some doubt; see the notes after the results.", "values": {"band_gap_eV": 1.78, "gap_type": "indirect", "valence_top_at": "Γ", "conduction_bottom_at": "near k = (0.22, 0.27, −0.18)", "least_direct_gap_eV": 2.2, "least_direct_gap_at": "near k = (0.19, 0.22, −0.16)", "band_gap_with_spin_orbit_eV": 1.83, "least_direct_gap_with_spin_orbit_eV": 2.23}, "structure": {"cell": {"a": 6.223, "b": 3.61, "c": 5.586, "beta": 90.84}, "sites": [["Pt", "1a", 0, 0, 0], ["Sn", "1e", 0.5, 0.5, 0], ["S", "2m", 0.3162, 0, 0.2512], ["S", "2n", 0.1447, 0.5, 0.7693]], "relaxed_in": "r²SCAN+rVV10", "starting_structure": "a calculated one from the Open Quantum Materials Database"}, "ground_state": {"method": "r²SCAN+rVV10", "program": "dft", "energy_above_hull_meV_per_atom": 7, "band_gap_eV": 1.22, "band_gap_with_spin_orbit_eV": 1.26, "magnetic_order": "none"}, "notes_on_the_results": {"notes": ["The remaining notes are on the crystal's structure and ground state.", "The crystal's relaxation moved far from the starting structure."]}, "run_times": {"this_property": ["HSE06 single point with band energies, 2 runs (6 atoms): 10 s (45 k-points, bands at 3 k-points) and 14 s (128 k-points, bands at 4 k-points) on 16 vCPUs (AMD EPYC).", "HSE06+SOC single point with band energies (6 atoms, 45 k-points, bands at 3 k-points): 52 s on 16 vCPUs (AMD EPYC).", "Together these used 20 vCPU-minutes."]}}